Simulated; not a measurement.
{"formula": "(O2)RhF6", "space_group": "P-1", "property": "electric field gradients and quadrupole couplings", "method": {"name": "r²SCAN+rVV10", "program": "dft", "known_error": "In our tests on 74 crystals, none a known magnet or with a U, 83 quadrupole couplings lay typically 10% from the measured ones, but small ones can be far off, and in four salts with nearly degenerate d orbitals Fe's Mössbauer splittings were mostly 1.6 to 3 times too large."}, "notes": ["The gradients are for atoms at rest. Vzz is the tensor's principal value of largest size. A coupling is the size of eQVzz/h, for the isotope's tabulated quadrupole moment Q (Stone, IAEA, INDC(NDS)-0833, 2021). A site's number counts its element's sites in the structure's order.", "The gradients are those of the magnetic state, whose order, uneven filling of the orbitals or slight distortion can give a site a gradient or an asymmetry that the structure's symmetry forbids. Where it makes a site's atoms differ, the largest is given. An NQR line leaves out the hyperfine field of that order, which would split it.", "The remaining notes are on the crystal's structure and ground state.", "r²SCAN+rVV10 can give a metal moments that are too large, or that the real one lacks, and can choose the wrong order."], "caution": "Some of these results are doubtful; see the notes after them.", "values": {"sites": {"Rh": {"Vzz_1e21_V_per_m2": 6.3, "asymmetry": 0.2}, "O": {"Vzz_1e21_V_per_m2": 10.3, "asymmetry": 0.88, "Vzz_axis": "towards a neighbouring O", "isotope": "17O", "quadrupole_coupling_size_MHz": 6.38, "highest_NQR_line_MHz": 1.72}, "F1": {"Vzz_1e21_V_per_m2": 16.0, "asymmetry": 0.03}, "F2": {"Vzz_1e21_V_per_m2": 16.5, "asymmetry": 0.1}, "F3": {"Vzz_1e21_V_per_m2": 16.3, "asymmetry": 0.01}}}, "structure": {"cell": {"a": 4.801, "b": 4.832, "c": 5.178, "alpha": 91.05, "beta": 90.39, "gamma": 99.62}, "sites": [["Rh", "1a", 0, 0, 0], ["O", "2i", 0.576, 0.6064, 0.5174], ["F", "2i", 0.1126, 0.7147, 0.8101], ["F", "2i", 0.1284, 0.8571, 0.2973], ["F", "2i", 0.3486, 0.2211, 0.9569]], "relaxed_in": "r²SCAN+rVV10", "starting_structure": "a calculated one from the Materials Project"}, "ground_state": {"method": "r²SCAN+rVV10", "program": "dft", "energy_above_hull_meV_per_atom": 0, "magnetic_order": "ferrimagnetic"}, "notes_on_the_results": {"notes": ["By Löwdin's projections, O's p orbital along the axis of Vzz holds 1.19 electrons, and the two across it 1.41 each on average. These counts move charge from anions to cations, so they compare only between sites with like neighbours, and to about 0.03 electron. In our tests such counts followed large changes of a gradient, but not always those of about 10%.", "At Rh, F1, F2 and F3, a coarser mesh of k-points may change the gradient by up to a quarter, or by 0.04 × 10²¹ V/m² where it is small.", "Where the asymmetry is near 1, Vzz's sign and axis say little.", "The remaining notes are on the crystal's structure and ground state.", "The crystal's relaxation moved far from the starting structure.", "The crystal's O₂ or O₃ groups have unpaired electrons, which r²SCAN+rVV10 spreads into a band. The superoxides of K, Rb and Cs are really insulators (Kováčik et al., 2012, arXiv:1206.1423), and this crystal may well be one too.", "The ground state leaves out spin–orbit coupling, which is strong on Rh, and can change or remove the moments, and with them the order and any gap."]}, "run_times": {"this_property": ["r²SCAN+rVV10 single point with electric field gradients, 2 runs (9 atoms, spin-polarised): 2.5 min (1,600 k-points) and 4.1 min (3,380 k-points) on 16 vCPUs (Intel Xeon).", "r²SCAN+rVV10 single point (9 atoms, 720 k-points, spin-polarised): 3.9 min on 4 vCPUs (Intel Xeon).", "Together these used 2.0 vCPU-hours."]}}